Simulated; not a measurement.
{"formula": "CsKEu2I6", "space_group": "Amm2", "property": "orbital make-up of the electronic states", "method": {"name": "r²SCAN+rVV10, with Löwdin's projections of the states", "program": "our DFT code", "known_error": "In our tests on 61 crystals, our DFT code and VASP agreed within 0.05 eV on a centre and 1 point on a share nine times in ten, but another choice of orbitals often changes a share by 10 to 60% of itself, and typically moves a centre by 0.1 eV, or by 0.3 for an early metal's d and 0.7 for a metal's p."}, "notes": ["Our DFT code projects the states on free atoms' orbitals, made orthogonal by Löwdin's method, and our own script averages over energy, so counts and shares are approximate.", "A shell's centre is the mean energy of the middle 80% of its filled states, over all its element's atoms, and its marks are the means around their 10% and 90% points. Its count includes its share of the bonds, so a formally empty shell has one too.", "Energies are from the valence-band top, and states are counted down to −12 eV, or −17 for Cs 5p, K 3p, Eu 5d and I 5p. A shell may have gaps between its marks, so its centre is a mean and needn't be a level. Weight in a distant band can pull a mark far out, and the centre too.", "The shares of the highest filled and the lowest empty state are means over any states that are degenerate with them. Those within 0.3 eV can differ, since a flatter band nearby can outweigh that state.", "The rest of the states lies in shells that aren't named, such as most elements' outer s, or in no orbital, as between the atoms. Most metals' empty p shells aren't projected on, so their neighbours' counts and shares take in part of that weight.", "The empty d shell of Cs isn't projected on, so the other atoms' shares take in part of that weight.", "The d shell of Eu is wide enough to take in part of the neighbours' states, so its weight in the filled states can be too high.", "These states are calculated without spin–orbit coupling, which would split Cs 5p, Eu 4f and I 5p.", "The remaining notes are on the crystal's structure and ground state.", "r²SCAN can make the volume of a compound of divalent Eu 5% too small.", "r²SCAN puts europium's filled 4f states too high, so the real gap may be much wider than r²SCAN's.", "With spin–orbit coupling a gap in r²SCAN+rVV10 is usually too narrow, so it needn't be nearer the real one than the gap without.", "r²SCAN+rVV10 can choose the wrong magnetic order, or give one to a crystal that really has none."], "caution": "The crystal's structure or ground state is in some doubt; see the notes after the results.", "structure": {"cell": {"a": 6.379, "b": 12.17, "c": 12.205}, "sites": [["Cs", "2a", 0, 0, 0], ["K", "2a", 0, 0, 0.4458], ["Eu", "4e", 0.5, 0.2478, 0.7468], ["I", "2b", 0.5, 0, 0.1777], ["I", "2b", 0.5, 0, 0.8257], ["I", "4d", 0, 0.238, 0.2546], ["I", "4e", 0.5, 0.1701, 0.4971]], "relaxed_in": "r²SCAN+rVV10", "starting_structure": "a calculated one, made by putting other elements into a structure from the Materials Project or the Crystallography Open Database and relaxing it with the learned potential PET-OMat"}, "values": {"filled_shells": {"Cs 5p": {"electrons_per_atom": 6.0, "centre_eV": -9.96, "lower_mark_eV": -10.0, "upper_mark_eV": -9.9}, "K 3p": {"electrons_per_atom": 6.0, "centre_eV": -15.81, "lower_mark_eV": -15.8, "upper_mark_eV": -15.8}, "Eu 5d": {"electrons_per_atom": 1.3, "centre_eV": null, "lower_mark_eV": null, "upper_mark_eV": -3.3}, "Eu 4f": {"electrons_per_atom": 7.0, "centre_eV": -0.11, "lower_mark_eV": -0.1, "upper_mark_eV": -0.1}, "I 5p": {"electrons_per_atom": 5.4, "centre_eV": -3.72, "lower_mark_eV": -4.6, "upper_mark_eV": -3.0}}, "shares_within_0.3_eV_of_the_valence_band_top_percent": {"Eu 4f": 99, "I 5p": 1}, "shares_within_0.3_eV_of_the_conduction_band_bottom_percent": {"Eu 5d": 88, "I 5p": 2, "the rest": 10}, "shares_of_the_highest_filled_state_percent": {"Eu 4f": 96, "I 5p": 4}, "shares_of_the_lowest_empty_state_percent": {"Eu 5d": 89, "I 5p": 1, "the rest": 10}, "other_spins_edge_below_the_valence_band_top_eV": 2.71, "other_spins_edge_above_the_conduction_band_bottom_eV": 0.33, "top_and_bottom_have_opposite_spins": false}, "ground_state": {"method": "r²SCAN+rVV10", "program": "our DFT code", "energy_above_hull_meV_per_atom": 53, "magnetic_order": "ferromagnetic", "kind_of_order_is_decided_in_this_method": false}, "notes_on_the_results": {"notes": ["Part of Eu 5d lies far down, among the s bands, which pull its lower mark down to −13.8 eV, and can pull its centre too, which comes out at −5.59 eV, so neither is given as a value.", "The highest energy at which Cs 5p holds most of the states is −9.85 eV, and the next band begins 4.50 eV above that. The highest energy at which K 3p holds most of the states is −15.75 eV, and the next band begins 1.60 eV above that.", "The remaining notes are on the crystal's structure and ground state.", "The magnetic order is undecided, since the lowest states are too close to rank with confidence.", "The gap depends on the order: in r²SCAN+rVV10 and on the same k-points, another state, with opposed spins and no net moment, has a gap that is 0.20 eV wider."]}, "run_times": {"this_property": ["Our DFT code, r²SCAN+rVV10 single point with density of states (10 atoms, 36 k-points, 441-point k-mesh for the density of states, spin-polarised): 2.3 min on 16 vCPUs (Intel Xeon)."]}}